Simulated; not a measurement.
{"formula": "CaAuSb", "space_group": "P6_3/mmc", "property": "phonon-limited electrical resistivity", "method": {"name": "An attempt at harmonic phonons and their coupling to the electrons by linear response in r²SCAN, without spin–orbit coupling", "program": "dft", "known_error": "In our tests, several metals that have been made had an imaginary phonon in PBEsol, and of the 48 that didn't, three had one in r²SCAN."}, "notes": ["The remaining notes are on the crystal's structure and ground state.", "A real form can lie above another if it is made at high pressure or temperature. DFT can also misrank two forms, as r²SCAN puts rutile above anatase, and hcp Co above bcc."], "caution": "The crystal's structure or ground state is in some doubt; see the notes after the results.", "values": {"resistivity_300K_microohm_cm": null}, "structure": {"cell": {"a": 4.651, "c": 8.211}, "sites": [["Ca", "2a", 0, 0, 0], ["Au", "2c", "1/3", "2/3", 0.25], ["Sb", "2d", "1/3", "2/3", 0.75]], "relaxed_in": "r²SCAN", "starting_structure": "a measured one from the Crystallography Open Database"}, "ground_state": {"method": "r²SCAN", "program": "dft", "energy_above_hull_meV_per_atom": 6, "magnetic_order": "none"}, "notes_on_the_results": {"notes": ["No value is given. In r²SCAN it has an imaginary harmonic phonon, of 4.6i meV at Γ. The crystal may distort, or be held by its atoms' own motion, or the functional may be wrong. A mode this small can also come from too few k-points. In that phonon, Sb has 61% of the atoms' mean square displacement and Au 30%. That displacement is 100% along c. Of the mean square motion between Sb and its nearest neighbours (Au), nearly all is across the bonds. Spin–orbit coupling is left out, which may matter with Au.", "The remaining notes are on the crystal's structure and ground state.", "Its volume ends 7% larger than in the measured structure from which it began, which is beyond the usual error.", "The crystal lies 6 meV per atom above another structure of this formula, one from OQMD in space group P6_3mc."]}, "run_times": {"this_property": ["r²SCAN single point, 2 runs (6 atoms): 5 s (75 k-points) and 12 s (726 k-points) on 4 vCPUs (AMD EPYC).", "r²SCAN relaxation (6 atoms, 320 k-points, 2 steps): 9 s on 4 vCPUs (AMD EPYC).", "r²SCAN DFPT electron–phonon coupling with its ground state, Boltzmann resistivity and Eliashberg equations, stopped early after an imaginary phonon (6 atoms, 144 k-points, 18-point q-mesh): 94 s on 16 vCPUs (AMD EPYC).", "Together these used 27 vCPU-minutes."]}}